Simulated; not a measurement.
{"material": "TiAl(101) on B-ended HfB₂(0001) (aluminium diboride structure)", "family": "metal films on borides", "design": {"metal": "TiAl(101)", "substrate": "HfB2(0001):B"}, "interface": "TiAl(101) on B-ended HfB₂(0001) (aluminium diboride structure)", "metal_structure": "L1₀", "model": "A clean film on a clean face, at 0 K. It is strained to a common cell with at least six of its atoms to a layer, and never to a smaller one or a multiple of that, even where the two lattices match, so it usually meets the face at many different sites. The work of adhesion is the work to part them, or twice the metal's surface energy if that is less. The contact angle follows from it by the Young–Dupré equation.", "method": "r²SCAN+rVV10 with PAW at 450 eV, in the DFT code. The learned potential PET-MAD searched for the face's reconstruction and the film's placing, and DFT relaxed the lowest that it found, with the ceramic's lower half held and the film's outer layers rigid. There is no dipole correction. Each material's crystal and surface energy, and an insulator's band edges, were calculated once beforehand, and aren't among this design's timed runs.", "check_against_measurements": {"summary": "The work of adhesion was compared with published wetting, mostly read at second hand (Samsonov 1973, Passerone 2006 and 2007, and others). Nearly all is of liquid drops, whose works were divided by 0.78, the median ratio of the liquids' measured tensions to the calculated surface energies. On 18 pairs, changes were 1.21 J/m² off, against 1.36 for predicting none. All 18 were calculated to wet fully, though 13 were measured at over 90°, perhaps on oxidised faces. Each value is then twice the metal's surface energy, whatever the substrate. With one disputed pair, Cu on TiB₂, the method is no better than predicting no change. The height is unchecked. Those pairs are all on TiB₂, ZrB₂ and HfB₂, so the other borides are unchecked, as are films of Sb, Bi and compounds.", "properties": {"work of adhesion": {"bar": "missed, with an error in a change of 1.21 J/m² where at most 0.45 was allowed, and 55% of signs right where 80% were needed", "least_change_taken_as_resolved": "1.3 J/m²"}}}, "warnings": ["The film is perfectly ordered, and none of its elements is let gather at a face. Its contact angle is only formal."], "work_of_adhesion_J_per_m2": 4.09, "work_to_part_J_per_m2": 5.3, "work_to_part_before_sides_relax_J_per_m2": 6.12, "work_to_part_by_PET_MAD_J_per_m2": 4.5, "given_back_as_sides_relax_J_per_m2": {"film": 0.65, "ceramic": 0.17}, "contact_angle_degrees": 0, "metal_surface_energy_J_per_m2": 2.05, "ceramic_surface_energy_mean_of_both_faces_J_per_m2": 4.41, "first_layer_above_highest_ceramic_atom_angstrom": 1.85, "first_layer_to_nearest_ceramic_atom": {"Al–Hf": {"least_angstrom": 4.07, "mean_angstrom": 4.1, "film_atoms": 6, "film_atoms_near_the_least": 6, "near_means_within_angstrom": 0.35}, "Al–B": {"least_angstrom": 2.19, "mean_angstrom": 2.22, "film_atoms": 6, "film_atoms_near_the_least": 6, "near_means_within_angstrom": 0.35}, "Ti–Hf": {"least_angstrom": 3.26, "mean_angstrom": 3.57, "film_atoms": 6, "film_atoms_near_the_least": 4, "near_means_within_angstrom": 0.35}, "Ti–B": {"least_angstrom": 2.28, "mean_angstrom": 2.32, "film_atoms": 6, "film_atoms_near_the_least": 6, "near_means_within_angstrom": 0.35}}, "in_the_top_angstrom_of_a_cell_of_the_bare_face": "2 B", "area_angstrom2": 85.0, "film_principal_strains": [0.0583, -0.0333], "angle_as_laid_between_film_shortest_in_plane_bond_and_face_shortest_repeat_degrees": 30.0, "k_mesh": [5, 2, 1], "crystals": ["TiAl is indexed in P4/mmm, with a = 2.806 Å, c = 4.057 Å, as DFT relaxed it. It started from the Materials Project's entry mp-1953, which PET-MAD relaxed first."], "structure_relaxed_by_PET_MAD": {"cell_angstrom": [[0.0, 5.425, 0.0], [-15.662, 0.0, 0.0], [0.0, 0.0, 28.488]], "elements": ["Hf", "Hf", "Hf", "Hf", "Hf", "Hf", "Hf", "Hf", "Hf", "Hf", "B", "B", "B", "B", "B", "B", "B", "B", "B", "B", "B", "B", "B", "B", "B", "B", "B", "B", "B", "B", "Hf", "Hf", "Hf", "Hf", "Hf", "Hf", "Hf", "Hf", "Hf", "Hf", "B", "B", "B", "B", "B", "B", "B", "B", "B", "B", "B", "B", "B", "B", "B", "B", "B", "B", "B", "B", "Hf", "Hf", "Hf", "Hf", "Hf", "Hf", "Hf", "Hf", "Hf", "Hf", "B", "B", "B", "B", "B", "B", "B", "B", "B", "B", "B", "B", "B", "B", "B", "B", "B", "B", "B", "B", "Ti", "Ti", "Ti", "Ti", "Ti", "Ti", "Al", "Al", "Al", "Al", "Al", "Al", "Ti", "Ti", "Ti", "Ti", "Ti", "Ti", "Al", "Al", "Al", "Al", "Al", "Al", "Ti", "Ti", "Ti", "Ti", "Ti", "Ti", "Al", "Al", "Al", "Al", "Al", "Al", "Ti", "Ti", "Ti", "Ti", "Ti", "Ti", "Al", "Al", "Al", "Al", "Al", "Al"], "positions_angstrom": [[-12.529, 0.0, 5.5], [-14.095, 2.713, 5.5], [-9.397, 0.0, 5.5], [-10.963, 2.713, 5.5], [-6.264, 0.0, 5.5], [-7.831, 2.713, 5.5], [-3.132, 0.0, 5.5], [-4.698, 2.713, 5.5], [-15.662, 0.0, 5.5], [-1.566, 2.713, 5.5], [-12.529, 1.808, 7.176], [-14.095, 4.521, 7.176], [-9.396, 1.808, 7.176], [-10.962, 4.521, 7.176], [-6.264, 1.808, 7.176], [-7.83, 4.521, 7.176], [-3.132, 1.808, 7.176], [-4.698, 4.521, 7.176], [-15.661, 1.808, 7.176], [-1.566, 4.521, 7.176], [-10.964, 0.905, 7.176], [-12.53, 3.617, 7.176], [-7.831, 0.905, 7.176], [-9.398, 3.617, 7.176], [-4.699, 0.905, 7.176], [-6.265, 3.617, 7.176], [-1.567, 0.905, 7.176], [-3.133, 3.617, 7.176], [-14.096, 0.905, 7.176], [-0.0, 3.617, 7.176], [-12.529, 0.0, 8.914], [-14.096, 2.713, 8.914], [-9.397, 0.0, 8.914], [-10.963, 2.713, 8.914], [-6.265, 0.0, 8.914], [-7.831, 2.713, 8.914], [-3.132, 0.0, 8.914], [-4.698, 2.713, 8.914], [0.0, 0.0, 8.914], [-1.566, 2.713, 8.914], [-12.529, 1.808, 10.66], [-14.094, 4.522, 10.658], [-9.392, 1.808, 10.667], [-10.963, 4.52, 10.667], [-6.263, 1.808, 10.662], [-7.828, 4.521, 10.663], [-3.132, 1.809, 10.649], [-4.695, 4.518, 10.648], [-0.002, 1.805, 10.646], [-1.566, 4.521, 10.645], [-10.963, 0.904, 10.667], [-12.528, 3.616, 10.66], [-7.828, 0.904, 10.662], [-9.391, 3.617, 10.667], [-4.694, 0.906, 10.648], [-6.262, 3.616, 10.663], [-1.566, 0.904, 10.645], [-3.132, 3.616, 10.648], [-14.094, 0.903, 10.658], [-0.002, 3.619, 10.646], [-12.536, 0.002, 12.429], [-14.118, 2.714, 12.375], [-9.398, 0.002, 12.396], [-10.956, 2.715, 12.391], [-6.235, 0.002, 12.384], [-7.818, 2.715, 12.434], [-3.134, 0.001, 12.38], [-4.686, 2.714, 12.383], [-0.014, 0.001, 12.37], [-1.562, 2.714, 12.377], [-12.555, 1.821, 14.066], [-14.115, 4.496, 14.156], [-9.359, 1.794, 14.176], [-10.999, 4.498, 14.192], [-6.235, 1.774, 14.202], [-7.808, 4.531, 14.076], [-3.134, 1.807, 14.132], [-4.642, 4.538, 14.112], [-15.702, 1.82, 14.104], [-1.558, 4.524, 14.126], [-10.997, 0.93, 14.193], [-12.554, 3.608, 14.066], [-7.807, 0.897, 14.076], [-9.361, 3.633, 14.176], [-4.642, 0.89, 14.113], [-6.235, 3.653, 14.203], [-1.56, 0.907, 14.125], [-3.132, 3.623, 14.132], [-14.116, 0.93, 14.155], [-0.038, 3.608, 14.106], [-18.591, 5.429, 15.735], [-12.629, 5.428, 15.781], [-23.348, 5.429, 16.184], [-17.369, 8.142, 15.652], [-12.638, 8.143, 16.177], [-23.41, 8.139, 15.798], [-15.132, 6.766, 16.176], [-10.188, 6.777, 16.247], [-20.853, 6.825, 16.211], [-15.135, 4.101, 16.178], [-10.189, 4.085, 16.247], [-20.854, 4.04, 16.213], [-14.381, 5.43, 18.376], [-9.264, 5.43, 18.455], [-19.774, 5.429, 18.355], [-14.48, 8.142, 18.407], [-9.258, 8.143, 18.387], [-19.6, 8.143, 18.281], [-17.07, 6.764, 18.242], [-11.852, 6.771, 18.405], [-22.355, 6.806, 18.396], [-17.071, 4.095, 18.243], [-11.851, 4.09, 18.404], [-22.355, 4.054, 18.398], [-16.099, 5.432, 20.68], [-10.879, 5.432, 20.68], [-21.32, 5.432, 20.68], [-16.099, 8.144, 20.68], [-10.879, 8.144, 20.68], [-21.32, 8.144, 20.68], [-18.71, 6.788, 20.68], [-13.489, 6.788, 20.68], [-23.93, 6.788, 20.68], [-18.71, 4.075, 20.68], [-13.489, 4.075, 20.68], [-23.93, 4.075, 20.68], [-17.789, 5.432, 22.988], [-12.568, 5.432, 22.988], [-23.009, 5.432, 22.988], [-17.789, 8.144, 22.988], [-12.568, 8.144, 22.988], [-23.009, 8.144, 22.988], [-15.179, 6.788, 22.988], [-9.958, 6.788, 22.988], [-20.399, 6.788, 22.988], [-15.179, 4.075, 22.988], [-9.958, 4.075, 22.988], [-20.399, 4.075, 22.988]]}, "structure_relaxed_by_DFT": {"cell_angstrom": [[0.0, 5.425, 0.0], [-15.662, 0.0, 0.0], [0.0, 0.0, 28.488]], "elements": ["Hf", "Hf", "Hf", "Hf", "Hf", "Hf", "Hf", "Hf", "Hf", "Hf", "B", "B", "B", "B", "B", "B", "B", "B", "B", "B", "B", "B", "B", "B", "B", "B", "B", "B", "B", "B", "Hf", "Hf", "Hf", "Hf", "Hf", "Hf", "Hf", "Hf", "Hf", "Hf", "B", "B", "B", "B", "B", "B", "B", "B", "B", "B", "B", "B", "B", "B", "B", "B", "B", "B", "B", "B", "Hf", "Hf", "Hf", "Hf", "Hf", "Hf", "Hf", "Hf", "Hf", "Hf", "B", "B", "B", "B", "B", "B", "B", "B", "B", "B", "B", "B", "B", "B", "B", "B", "B", "B", "B", "B", "Ti", "Ti", "Ti", "Ti", "Ti", "Ti", "Al", "Al", "Al", "Al", "Al", "Al", "Ti", "Ti", "Ti", "Ti", "Ti", "Ti", "Al", "Al", "Al", "Al", "Al", "Al", "Ti", "Ti", "Ti", "Ti", "Ti", "Ti", "Al", "Al", "Al", "Al", "Al", "Al", "Ti", "Ti", "Ti", "Ti", "Ti", "Ti", "Al", "Al", "Al", "Al", "Al", "Al"], "positions_angstrom": [[-12.529, 0.0, 5.5], [-14.095, 2.713, 5.5], [-9.397, 0.0, 5.5], [-10.963, 2.713, 5.5], [-6.264, 0.0, 5.5], [-7.831, 2.713, 5.5], [-3.132, 0.0, 5.5], [-4.698, 2.713, 5.5], [-15.662, 0.0, 5.5], [-1.566, 2.713, 5.5], [-12.529, 1.808, 7.176], [-14.095, 4.521, 7.176], [-9.396, 1.808, 7.176], [-10.962, 4.521, 7.176], [-6.264, 1.808, 7.176], [-7.83, 4.521, 7.176], [-3.132, 1.808, 7.176], [-4.698, 4.521, 7.176], [-15.661, 1.808, 7.176], [-1.566, 4.521, 7.176], [-10.964, 0.905, 7.176], [-12.53, 3.617, 7.176], [-7.831, 0.905, 7.176], [-9.398, 3.617, 7.176], [-4.699, 0.905, 7.176], [-6.265, 3.617, 7.176], [-1.567, 0.905, 7.176], [-3.133, 3.617, 7.176], [-14.096, 0.905, 7.176], [-0.0, 3.617, 7.176], [-12.529, 0.0, 8.914], [-14.096, 2.713, 8.914], [-9.397, 0.0, 8.914], [-10.963, 2.713, 8.914], [-6.265, 0.0, 8.914], [-7.831, 2.713, 8.914], [-3.132, 0.0, 8.914], [-4.698, 2.713, 8.914], [0.0, 0.0, 8.914], [-1.566, 2.713, 8.914], [-12.528, 1.806, 10.65], [-14.092, 4.52, 10.65], [-9.39, 1.809, 10.66], [-10.964, 4.52, 10.661], [-6.264, 1.806, 10.66], [-7.829, 4.52, 10.655], [-3.131, 1.81, 10.642], [-4.696, 4.522, 10.648], [-0.001, 1.809, 10.642], [-1.568, 4.522, 10.638], [-10.964, 0.905, 10.661], [-12.528, 3.62, 10.65], [-7.829, 0.906, 10.655], [-9.39, 3.616, 10.66], [-4.696, 0.903, 10.648], [-6.264, 3.619, 10.66], [-1.568, 0.903, 10.638], [-3.132, 3.616, 10.642], [-14.093, 0.905, 10.65], [-0.001, 3.616, 10.642], [-12.535, 0.0, 12.426], [-14.106, 2.713, 12.366], [-9.393, -0.0, 12.378], [-10.958, 2.712, 12.377], [-6.245, 0.0, 12.382], [-7.815, 2.713, 12.433], [-3.137, 0.0, 12.384], [-4.688, 2.713, 12.375], [-0.006, 0.0, 12.355], [-1.559, 2.713, 12.384], [-12.55, 1.813, 14.073], [-14.123, 4.507, 14.123], [-9.384, 1.804, 14.136], [-10.979, 4.506, 14.158], [-6.232, 1.782, 14.184], [-7.82, 4.524, 14.083], [-3.117, 1.809, 14.105], [-4.65, 4.526, 14.105], [-15.691, 1.808, 14.094], [-1.565, 4.523, 14.089], [-10.978, 0.918, 14.158], [-12.55, 3.613, 14.072], [-7.82, 0.902, 14.083], [-9.384, 3.622, 14.135], [-4.65, 0.9, 14.105], [-6.232, 3.644, 14.183], [-1.564, 0.903, 14.09], [-3.117, 3.617, 14.105], [-14.124, 0.919, 14.123], [-0.03, 3.618, 14.094], [-18.598, 5.426, 15.705], [-12.636, 5.427, 15.748], [-23.365, 5.427, 16.185], [-17.354, 8.139, 15.639], [-12.63, 8.14, 16.177], [-23.424, 8.14, 15.767], [-15.104, 6.768, 16.157], [-10.178, 6.772, 16.219], [-20.857, 6.818, 16.207], [-15.104, 4.086, 16.157], [-10.177, 4.082, 16.219], [-20.858, 4.035, 16.207], [-14.389, 5.428, 18.36], [-9.277, 5.428, 18.457], [-19.779, 5.428, 18.358], [-14.487, 8.141, 18.392], [-9.279, 8.141, 18.373], [-19.604, 8.141, 18.274], [-17.066, 6.767, 18.22], [-11.856, 6.764, 18.4], [-22.363, 6.802, 18.39], [-17.065, 4.089, 18.22], [-11.855, 4.092, 18.4], [-22.363, 4.056, 18.391], [-16.129, 5.429, 20.665], [-10.909, 5.429, 20.665], [-21.35, 5.429, 20.665], [-16.129, 8.142, 20.665], [-10.909, 8.142, 20.665], [-21.35, 8.142, 20.665], [-18.74, 6.786, 20.665], [-13.519, 6.786, 20.665], [-23.96, 6.786, 20.665], [-18.74, 4.073, 20.665], [-13.519, 4.073, 20.665], [-23.96, 4.073, 20.665], [-17.819, 5.429, 22.972], [-12.598, 5.429, 22.972], [-23.039, 5.429, 22.972], [-17.819, 8.142, 22.972], [-12.598, 8.142, 22.972], [-23.039, 8.142, 22.972], [-15.208, 6.786, 22.972], [-9.988, 6.786, 22.972], [-20.429, 6.786, 22.972], [-15.208, 4.073, 22.972], [-9.988, 4.073, 22.972], [-20.429, 4.073, 22.972]]}, "work_of_adhesion_is_capped": "The calculated work to part is larger than the metal's own work of cohesion, so the work of adhesion is the latter. The work to part is the interface's, and a margin of under about 0.1 J/m² doesn't settle which would break first.", "run_times": ["search of a film's placings with PET-MAD (138 atoms): 87 s on 16 vCPUs (AMD EPYC).", "r²SCAN+rVV10 relaxation of a slab, 5 runs (48 to 138 atoms): 37 to 519 s each on 16 vCPUs (Intel Xeon)."]}